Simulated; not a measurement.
{"formula": "Sr2AcTaO6", "space_group": "P2_1/c", "property": "electric field gradients and quadrupole couplings", "method": {"name": "r²SCAN", "program": "dft", "known_error": "In our tests on 74 crystals, 83 quadrupole couplings of various elements lay typically 10% from the measured ones, and within 25% four times in five, though small ones can be far off."}, "notes": ["The gradients are for atoms at rest. Vzz is the tensor's principal value of largest size. A coupling is the size of eQVzz/h, for the isotope's tabulated quadrupole moment Q (Stone, IAEA, INDC(NDS)-0833, 2021). A site's number counts its element's sites in the structure's order.", "Spin–orbit coupling is left out, which can move the gradients at and beside Ta. In our tests it moved some heavy elements' by next to nothing, and Bi's in Bi₂Se₃ by over half.", "We haven't compared a gradient at Ac with measurement, so the known error doesn't cover it.", "The remaining notes are on the crystal's structure and ground state.", "In a wide-gap oxide of Ti, V, Nb, Ta, Mo or W, the gap in r²SCAN is typically 0 to 15% below the measured edge of absorption, by our tests."], "caution": "Some of these results are doubtful; see the notes after them.", "values": {"sites": {"Sr": {"Vzz_1e21_V_per_m2": -6.12, "asymmetry": 0.53, "isotope": "87Sr", "quadrupole_coupling_size_MHz": 45.2, "highest_NQR_line_MHz": 7.35}, "Ac": {"Vzz_1e21_V_per_m2": -17.9, "asymmetry": 0.98}, "Ta": {"Vzz_1e21_V_per_m2": 6.59, "asymmetry": 0.92, "isotope": "181Ta", "quadrupole_coupling_size_MHz": 505, "highest_NQR_line_MHz": 98.3}, "O1": {"Vzz_1e21_V_per_m2": -0.87, "asymmetry": 0.55, "Vzz_axis": "at 62° to its shortest bond (to Ta)", "isotope": "17O", "quadrupole_coupling_size_MHz": 0.542, "highest_NQR_line_MHz": 0.154}, "O2": {"Vzz_1e21_V_per_m2": 1.59, "asymmetry": 0.85, "Vzz_axis": "at 83° to its shortest bond (to Ta)", "isotope": "17O", "quadrupole_coupling_size_MHz": 0.985, "highest_NQR_line_MHz": 0.267}, "O3": {"Vzz_1e21_V_per_m2": -1.48, "asymmetry": 0.63, "Vzz_axis": "at 78° to its shortest bond (to Ta)", "isotope": "17O", "quadrupole_coupling_size_MHz": 0.918, "highest_NQR_line_MHz": 0.258}}}, "structure": {"cell": {"a": 5.92, "b": 6.17, "c": 10.355, "beta": 124.62}, "sites": [["Sr", "4e", 0.2586, 0.0483, 0.7445], ["Ac", "2a", 0, 0, 0], ["Ta", "2d", 0.5, 0, 0.5], ["O", "4e", 0.1714, 0.0534, 0.2803], ["O", "4e", 0.2733, 0.6748, 0.0484], ["O", "4e", 0.4008, 0.2316, 0.0692]], "relaxed_in": "r²SCAN", "starting_structure": "a calculated one from the Alexandria database"}, "ground_state": {"method": "r²SCAN", "program": "dft", "energy_above_hull_meV_per_atom": 31, "magnetic_order": "none"}, "notes_on_the_results": {"notes": ["By Löwdin's projections, O1's p orbital along the axis of Vzz holds 1.66 electrons, and the two across it 1.65 each on average; O2's p orbital along the axis of Vzz holds 1.64 electrons, and the two across it 1.65 each on average; O3's p orbital along the axis of Vzz holds 1.67 electrons, and the two across it 1.64 each on average. These counts move charge from anions to cations, so they compare only between sites with like neighbours, and to about 0.03 electron. In our tests an imbalance of under 0.2 electron followed the gradient poorly.", "Where the asymmetry is near 1, Vzz's sign and axis say little."]}, "run_times": {"this_property": ["r²SCAN single point with electric field gradients (20 atoms, 126 k-points): 19 s on 16 vCPUs (Intel Xeon).", "r²SCAN single point (20 atoms, 126 k-points): 10 s on 16 vCPUs (AMD EPYC).", "Together these used 7.7 vCPU-minutes."]}}